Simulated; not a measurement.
{"formula": "Sr2CaRh", "space_group": "Cmcm", "property": "Bader charges", "method": {"name": "r²SCAN+rVV10, with Bader's analysis of the density", "program": "our DFT code", "known_error": "In our tests on over 100 crystals, our DFT code's and VASP's mean charges of an element differed by 0.01 e in the median, and by about 0.3 e at most, in perchlorates, where our DFT code's match a calculation with all the electrons."}, "notes": ["A Bader charge is not an oxidation state: in a salt it's usually smaller, and in an alloy it also counts how the atoms share the space.", "Our own script averages the atoms' charges, and gives any maximum of the density on a bond between two like atoms of a non-metal or metalloid to those atoms.", "Electrons between the atoms, as in an electride, count as an atom's unless the density has a maximum there."], "values": {"mean_charges_e": {"Sr": 1.02, "Ca": 0.69, "Rh": -2.72}, "mean_basin_volumes_Å3": {"Sr": 27.2, "Ca": 30.7, "Rh": 52.4}}, "structure": {"cell": {"a": 4.131, "b": 13.457, "c": 9.893}, "sites": [["Sr", "8f", 0, 0.1473, 0.071], ["Ca", "4c", 0, 0.4052, 0.25], ["Rh", "4c", 0, 0.7628, 0.25]], "relaxed_in": "r²SCAN+rVV10", "starting_structure": "a calculated one from the Alexandria database"}, "ground_state": {"method": "r²SCAN+rVV10", "program": "our DFT code", "energy_above_hull_meV_per_atom": 36, "magnetic_order": "none"}, "run_times": {"this_property": ["Our DFT code, r²SCAN+rVV10 single point with Bader charges (8 atoms, 400 k-points): 15 s on 16 vCPUs (AMD EPYC)."]}}